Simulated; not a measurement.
{"title": "On LiF(100), one Li atom takes 1 H in exchange for the surface's halide", "sort": "ligand exchange", "process": "A model of a step in thermal atomic layer etching. Materials and reagents are varied systematically, so this pair needn't be a known or workable etch.", "surface": "LiF(100). The reacting atom is one of the top Li atoms, chosen for its low coordination. It starts with 5 F as neighbours, of which no F is terminal.", "notation": "Each energy is that of its equation's right side less the left, so it's negative where energy is released. What isn't in square brackets is a gas.", "series": [{"series": "On fluorides and fluorinated surfaces, a metal atom takes 1 H in exchange for the surface's halide", "what_changes": "the surface", "here": "LiF(100)"}, {"series": "On LiF(100), one Li atom takes 1 of an anionic ligand in exchange for the surface's halide", "what_changes": "the ligand", "here": "H"}, {"series": "On fluorides and fluorinated surfaces, a metal atom takes as many H as its valence", "what_changes": "the surface", "here": "LiF(100)"}], "method": {"slab": "The slab was cut from the crystal, at r²SCAN+rVV10's lattice, as a stoichiometric and nonpolar one whose ending the learned potential PET-MAD chose. Both its sides were relaxed in r²SCAN+rVV10 before its lowest atoms were held. For this record DFT relaxed all but the 60 held atoms of the slab's 150 (Li₇₅F₇₅), in a periodic cell of 11.58 by 11.58 Å at 118° (1.18 nm²) that is 27.5 Å high.", "dft": "Plane-wave PAW DFT in our DFT code, with a cutoff of 570 eV (around which the plane waves fade out), the Γ point alone, Gaussian smearing of 0.02 eV and a dipole correction. Each gas is one molecule in a box, at the same cutoff. Structures were converged on r²SCAN+rVV10's own forces, to 0.03 eV/Å unless a doubt says otherwise, by our optimiser, in which a learned potential only chooses the next point. Each energy is then a single point with a search for lower electronic states, magnetic ones included. The values in HSE06-D3(BJ), rev-vdW-DF2, RPBE and ωB97M-V are such single points on r²SCAN+rVV10's structures, and not those methods' own minima or saddles. RPBE has no dispersion term, so can put a state that dispersion binds, as it does a large adsorbed molecule, far too high.", "search": "Each changed surface was searched with the potential PET-MAD-S 1.6, learned from r²SCAN without spin, with D3(BJ) added, in 144 to 480 relaxations from random starts, short hot dynamics, ligands placed anew and hops of anions. Only forms in which every ligand is whole and bonded to the reacting atom, and no other metal atom has moved by over 1.6 Å, were counted. Those counts include a deeper search, from new starts and with more moves of anions, for the surface without its Li atom and 1 F. The vacancy was also searched without the limit on moves, which gained 0.1 eV at most. Molecules' shapes and spins were searched with the learned potential OrbMol-v2. DFT relaxed the lowest one or few of each, and its own lowest is given. A lower form may exist.", "crystal": "The bulk crystal is LiF in the space group Fm-3m, relaxed in r²SCAN+rVV10, with a 9×9×9 mesh of k-points."}, "known_errors": ["This sort missed our check against the temperatures at which chlorosilanes and TiCl₄ begin to etch fluoride powders, which tests only an order. Over 17 cases, the energy of an atom's whole removal from one flat face in r²SCAN+rVV10 put 28 of 38 like pairs (74%) in the measured order, where the mark was 75% and chance gives 50%. Those cases rest on seven slabs, and no other ligand or sort of surface was tested.", "A search with twice the effort and another seed led DFT to a form of one of the changed surfaces over 0.1 eV lower in 11 of 46 repeated cases (by up to 1.33 eV). Those repeats were made without any deeper search. On halides, slabs with 1.5 to 2.1 times the atoms changed 12 cases' energies by 0.076 eV on average (2.1% of their mean size), and by at most 0.22. VASP, on the same structures and where it found the same total moments, changed 26 cases' energies by 0.035 eV on average (1.3% of their mean size), and by at most 0.18. A finer k-mesh changed 24 cases' energies by 0.007 eV on average (0.2% of their mean size), and by at most 0.08.", "With two or more ligands on the atom, one search alone can miss a far lower form. ", "Molecules and crystals passed our check of the changes between like cases, against measured or tabulated enthalpies, which include the vibrations that these energies lack. r²SCAN+rVV10's mean errors, with their shares of the enthalpies' mean size, were 0.17 eV (5%) for 19 sublimations of halides, 0.10 eV (9%) for 13 gaseous dimers and adducts, 0.31 eV (33%) for 9 gas reactions that each exchange two to four F for Cl (half of it from InF₃ alone) and 0.33 eV (35%) for 4 reactions that form gaseous acetylacetonates. In the first two groups its values mostly lie above the enthalpies. On r²SCAN+rVV10's structures the four shares were 4, 8, 50 and 52% in HSE06-D3(BJ); 11, 10, 39 and 46% in rev-vdW-DF2; 43, 42, 41 and 53% in RPBE; 4, 5, 35 and 24% in ωB97M-V.", "Energies are electronic ones, extrapolated to no smearing, with no zero-point, thermal or entropy terms and no spin–orbit coupling. They hold for this slab and coverage, and the slab's size wasn't varied for this case.", "These are differences between minima. No barrier was calculated, nor any decomposition of the ligands, and each gas is the one written molecule, though some would condense or form larger ones."], "values": [{"quantity": "energy to take up the last ligand from its acid", "definition": "[the starting surface] + H₂ → [the surface with 1 H on its Li atom and 1 F fewer] + HF", "eV": {"r²SCAN+rVV10": 2.66, "HSE06-D3(BJ)": 2.43, "rev-vdW-DF2": 2.56, "RPBE": 2.38, "ωB97M-V": 2.52}, "agreement": "The 4 methods with dispersion agree on the sign, and span 0.23 eV, or 9% of r²SCAN+rVV10's value. RPBE, without dispersion, has the same sign as r²SCAN+rVV10."}, {"quantity": "energy for the atom to leave with its ligands", "definition": "[the surface with 1 H on its Li atom and 1 F fewer] → [the surface without its Li atom and 1 F] + LiH", "eV": {"r²SCAN+rVV10": 3.63, "HSE06-D3(BJ)": 3.8, "rev-vdW-DF2": 3.36, "RPBE": 2.95, "ωB97M-V": 3.57}, "agreement": "The 4 methods with dispersion agree on the sign, and span 0.44 eV, or 12% of r²SCAN+rVV10's value. RPBE, without dispersion, has the same sign as r²SCAN+rVV10."}, {"quantity": "energy for the atom to leave as its plain halide", "definition": "[the starting surface] → [the surface without its Li atom and 1 F] + LiF", "eV": {"r²SCAN+rVV10": 4.18, "HSE06-D3(BJ)": 4.22, "rev-vdW-DF2": 3.79, "RPBE": 3.25, "ωB97M-V": 4.07}, "agreement": "The 4 methods with dispersion agree on the sign, and span 0.43 eV, or 10% of r²SCAN+rVV10's value. RPBE, without dispersion, has the same sign as r²SCAN+rVV10."}, {"quantity": "energy of the whole removal from this site", "definition": "[the starting surface] + H₂ → [the surface without its Li atom and 1 F] + LiH + HF", "eV": {"r²SCAN+rVV10": 6.3, "HSE06-D3(BJ)": 6.24, "rev-vdW-DF2": 5.92, "RPBE": 5.33, "ωB97M-V": 6.09}, "agreement": "The 4 methods with dispersion agree on the sign, and span 0.38 eV, or 6% of r²SCAN+rVV10's value. RPBE, without dispersion, has the same sign as r²SCAN+rVV10."}, {"quantity": "energy of the whole removal from the bulk crystal", "definition": "[one Li atom's share of the bulk crystal] + H₂ → LiH + HF", "eV": {"r²SCAN+rVV10": 5.14, "HSE06-D3(BJ)": 5.14, "rev-vdW-DF2": 4.86, "RPBE": 4.41, "ωB97M-V": 4.95}, "agreement": "The 4 methods with dispersion agree on the sign, and span 0.28 eV, or 5% of r²SCAN+rVV10's value. RPBE, without dispersion, has the same sign as r²SCAN+rVV10."}, {"quantity": "energy to take up the last ligand from another reagent", "definition": "[the starting surface] + SiH₄ → [the surface with 1 H on its Li atom and 1 F fewer] + SiH₃F", "eV": {"r²SCAN+rVV10": 1.51, "HSE06-D3(BJ)": 1.44, "rev-vdW-DF2": 1.46, "RPBE": 1.4, "ωB97M-V": 1.42}, "agreement": "The 4 methods with dispersion agree on the sign, and span 0.09 eV, or 6% of r²SCAN+rVV10's value. RPBE, without dispersion, has the same sign as r²SCAN+rVV10."}, {"quantity": "energy of the whole removal from this site by that reagent", "definition": "[the starting surface] + SiH₄ → [the surface without its Li atom and 1 F] + LiH + SiH₃F", "eV": {"r²SCAN+rVV10": 5.14, "HSE06-D3(BJ)": 5.24, "rev-vdW-DF2": 4.82, "RPBE": 4.35, "ωB97M-V": 4.99}, "agreement": "The 4 methods with dispersion agree on the sign, and span 0.42 eV, or 8% of r²SCAN+rVV10's value. RPBE, without dispersion, has the same sign as r²SCAN+rVV10."}], "states": {"about": "All of these are r²SCAN+rVV10's, unless a key names another method. An atom's number is its place in the cell, and a bonded neighbour is any atom within about 1.3 times the sum of the covalent radii. A slab's gap and edges are those of the whole thin slab at its k-points, surface states and underside included, so they aren't the material's own. Where a molecule has no bound empty level, its LUMO is a state of its box. The dipole is the whole cell's, and is positive where its positive end is on top. Numbers differ from state to state. Positions are those of the reacting atom, its ligands and their bonded neighbours, or of the atoms around a vacancy, with the vacuum along +z.", "each": [{"state": "the starting surface", "formula": "Li₇₅F₇₅", "bonded_neighbours_Å": {"Li52": "F110 1.95, F129 1.99, F124 1.99, F122 1.99, F123 1.99"}, "bonds_that_tie_it_to_the_surface_Å": {"Li52": [1.95, 1.99, 1.99, 1.99, 1.99]}, "bader_charges_e": {"Li52": 0.92}, "gap_eV": {"r²SCAN+rVV10": 7.77, "HSE06-D3(BJ)": 8.75}, "band_edges_from_the_vacuum_eV": {"r²SCAN+rVV10": {"highest_filled": -8.18, "lowest_empty": -0.41}, "HSE06-D3(BJ)": {"highest_filled": -9.27, "lowest_empty": -0.53}}, "dipole_e_Å": -0.02, "positions_Å": "Li52 5.80 5.79 13.93; F110 5.79 5.79 11.98; F122 6.81 7.50 13.99; F123 4.77 4.09 13.99; F124 7.50 4.77 13.99; F129 4.09 6.81 13.99"}, {"state": "the surface with 1 H on its Li atom and 1 F fewer", "formula": "Li₇₅HF₇₄", "other_starts_relaxed_by_dft_lie_higher_by_eV": [0.1], "bonded_neighbours_Å": {"Li52": "F110 1.96, F124 1.96, F123 2.00, F122 2.00, H150 2.02"}, "bonds_that_tie_it_to_the_surface_Å": {"Li52": [1.96, 1.96, 2.0, 2.0]}, "ligands'_bonds_to_metal_atoms_Å": ["H: H150–Li52 2.02, H150–Li58 2.02, H150–Li60 2.09, H150–Li61 2.02, H150–Li62 2.02"], "rise_from_its_starting_place_Å": 0.01, "bader_charges_e": {"Li52": 0.91, "H150": -0.84}, "gap_eV": {"r²SCAN+rVV10": 5.21, "HSE06-D3(BJ)": 5.69}, "band_edges_from_the_vacuum_eV": {"r²SCAN+rVV10": {"highest_filled": -5.69, "lowest_empty": -0.48}, "HSE06-D3(BJ)": {"highest_filled": -6.27, "lowest_empty": -0.59}}, "dipole_e_Å": -0.06, "positions_Å": "Li52 5.82 5.78 13.94; Li58 5.13 8.55 13.94; Li60 4.09 6.81 11.98; Li61 2.36 7.85 13.94; Li62 3.05 5.08 13.94; F110 5.79 5.79 11.99; F122 6.83 7.50 13.98; F123 4.77 4.08 13.99; F124 7.50 4.77 13.99; H150 4.09 6.81 14.07"}, {"state": "H₂", "formula": "H₂", "bonded_neighbours_Å": {"H1": "H2 0.74"}, "bader_charges_e": {"H1": 0.0, "H2": 0.0}}, {"state": "HF", "formula": "HF", "bonded_neighbours_Å": {"H1": "F2 0.92"}, "bader_charges_e": {"H1": 0.72, "F2": -0.72}}, {"state": "the surface without its Li atom and 1 F", "formula": "Li₇₄F₇₄", "other_starts_relaxed_by_dft_lie_higher_by_eV": [0.29, 0.37], "bonded_neighbours_Å": {"F109": "Li59 1.89, Li22 1.92, Li50 1.93, Li53 1.93, Li51 1.97", "F123": "Li46 1.85, Li73 1.90, Li52 1.90, Li51 1.93", "F121": "Li57 1.85, Li74 1.89, Li73 1.93, Li50 1.95", "F122": "Li61 1.85, Li55 1.89, Li52 1.93, Li53 1.96", "Li59": "F92 1.85, F109 1.89, F112 1.97, F111 1.97, F113 2.01", "Li57": "F130 1.83, F121 1.85, F111 1.93, F126 1.95", "Li61": "F129 1.83, F122 1.85, F112 1.93, F127 1.94", "Li60": "F132 1.81, F127 1.90, F126 1.90, F113 1.91"}, "gap_eV": {"r²SCAN+rVV10": 7.39, "HSE06-D3(BJ)": 8.46}, "dipole_e_Å": -0.04, "positions_Å": "Li57 5.30 8.70 13.92; Li59 4.14 6.78 11.80; Li60 2.19 7.95 13.91; Li61 3.00 4.86 13.92; F109 5.76 5.81 11.91; F121 6.83 7.66 14.01; F122 4.63 3.99 14.01; F123 7.63 4.69 14.00"}, {"state": "LiH", "formula": "LiH", "bonded_neighbours_Å": {"Li1": "H2 1.60"}, "bader_charges_e": {"Li1": 0.91, "H2": -0.91}, "homo_lumo_gap_eV": {"r²SCAN+rVV10": 3.86, "HSE06-D3(BJ)": 3.69}, "positions_Å": "Li1 8.00 7.42 8.56; H2 8.00 8.58 7.45"}, {"state": "LiF", "formula": "LiF", "bonded_neighbours_Å": {"Li1": "F2 1.57"}, "bader_charges_e": {"Li1": 0.93, "F2": -0.93}}, {"state": "SiH₄", "formula": "SiH₄", "bonded_neighbours_Å": {"Si1": "H2 1.48, H4 1.48, H3 1.48, H5 1.48"}, "bader_charges_e": {"Si1": 2.77, "H5": -0.69}}, {"state": "SiH₃F", "formula": "SiH₃F", "bonded_neighbours_Å": {"Si1": "H3 1.48, H2 1.48, H4 1.48, F5 1.60"}, "bader_charges_e": {"Si1": 2.96, "H4": -0.7, "F5": -0.87}}]}, "run_times": ["r²SCAN+rVV10 relaxation in our DFT code, with the learned potential PET-MAD choosing the steps, 9 runs (148 to 150 atoms): 31 to 228 s each on 16 vCPUs (AMD EPYC, Intel Xeon).", "r²SCAN+rVV10 single point in our DFT code, with a search for lower electronic states, 9 runs (148 to 150 atoms): 37 to 125 s each on 16 vCPUs (AMD EPYC, Intel Xeon, Intel Xeon 6975P-C).", "search for low forms with the learned potential PET-MAD and D3(BJ), 5 runs (148 to 150 atoms): 1,487 to 4,570 s each on 16 vCPUs (AMD EPYC).", "search for low forms with the learned potential PET-MAD and D3(BJ) (150 atoms): 2,398 s on 32 vCPUs (AMD EPYC).", "rev-vdW-DF2 single point in our DFT code, with a search for lower electronic states, 4 runs (148 to 150 atoms): 28 to 138 s each on 16 vCPUs (AMD EPYC, Intel Xeon).", "RPBE single point in our DFT code, with a search for lower electronic states, 4 runs (148 to 150 atoms): 17 to 44 s each on 16 vCPUs (AMD EPYC, Intel Xeon).", "HSE06-D3(BJ) single point in our DFT code, with a search for lower electronic states, 3 runs (148 to 150 atoms): 11 to 21 s each on one H200.", "ωB97M-V single point in our DFT code, with a search for lower electronic states, 3 runs (148 to 150 atoms): 18 to 25 s each on one H200.", "HSE06-D3(BJ) single point in our DFT code, with a search for lower electronic states (150 atoms): 13 s on one H100.", "ωB97M-V single point in our DFT code, with a search for lower electronic states (150 atoms): 24 s on one H100.", "search for a molecule's low forms with the learned potential OrbMol-v2, 6 runs (2 to 5 atoms): 9 to 16 s each on 8 vCPUs (AMD EPYC).", "r²SCAN+rVV10 relaxation of a molecule in our DFT code, with the learned potential OrbMol-v2 choosing the steps, 6 runs (2 to 5 atoms): 10 to 37 s each on 16 vCPUs (AMD EPYC, Intel Xeon).", "r²SCAN+rVV10 single point of a molecule in our DFT code, with a search for lower electronic states, 6 runs (2 to 5 atoms): 32 to 146 s each on 8 vCPUs (AMD EPYC, Intel Xeon).", "rev-vdW-DF2 single point of a molecule in our DFT code, with a search for lower electronic states, 6 runs (2 to 5 atoms): 16 to 39 s each on 8 vCPUs (AMD EPYC).", "RPBE single point of a molecule in our DFT code, with a search for lower electronic states, 6 runs (2 to 5 atoms): 8 to 14 s each on 8 vCPUs (AMD EPYC).", "HSE06-D3(BJ) single point of a molecule in our DFT code, with a search for lower electronic states, 6 runs (2 to 5 atoms): 18 to 152 s each on 8 vCPUs (AMD EPYC, Intel Xeon).", "ωB97M-V single point of a molecule in our DFT code, with a search for lower electronic states, 6 runs (2 to 5 atoms): 49 to 561 s each on 8 vCPUs (AMD EPYC, Intel Xeon).", "r²SCAN+rVV10 single point of the bulk crystal in our DFT code, with a search for lower electronic states (2 atoms): 3 s on 16 vCPUs (AMD EPYC).", "rev-vdW-DF2 single point of the bulk crystal in our DFT code, with a search for lower electronic states (2 atoms): 4 s on 16 vCPUs (AMD EPYC).", "RPBE single point of the bulk crystal in our DFT code, with a search for lower electronic states (2 atoms): 3 s on 16 vCPUs (AMD EPYC).", "HSE06-D3(BJ) single point of the bulk crystal in our DFT code, with a search for lower electronic states (2 atoms): 16 s on 16 vCPUs (AMD EPYC).", "ωB97M-V single point of the bulk crystal in our DFT code, with a search for lower electronic states (2 atoms): 17 s on one H200."]}